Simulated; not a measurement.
{"formula": "Sr2AlSn", "space_group": "P2_1/m", "property": "Bader charges", "method": {"name": "r²SCAN, with Bader's analysis of the density", "program": "our DFT code", "known_error": "In our tests on over 100 crystals, our DFT code's and VASP's mean charges of an element differed by 0.01 e in the median, and by about 0.3 e at most, in perchlorates, where our DFT code's match a calculation with all the electrons."}, "notes": ["A Bader charge is not an oxidation state: in a salt it's usually smaller, and in an alloy it also counts how the atoms share the space.", "Our own script averages the atoms' charges, and gives any maximum of the density on a bond between two like atoms of a non-metal or metalloid to those atoms.", "Electrons between the atoms, as in an electride, count as an atom's unless the density has a maximum there.", "The values leave out spin–orbit coupling."], "values": {"mean_charges_e": {"Sr": 1.33, "Al": -0.62, "Sn": -2.03}, "mean_basin_volumes_Å3": {"Sr": 23.3, "Al": 38.3, "Sn": 51.8}}, "structure": {"cell": {"a": 6.586, "b": 4.527, "c": 9.6, "beta": 107.37}, "sites": [["Sr", "2e", 0.2095, 0.25, 0.4288], ["Sr", "2e", 0.7119, 0.25, 0.9308], ["Al", "2e", 0.1486, 0.25, 0.7838], ["Sn", "2e", 0.6484, 0.25, 0.2843]], "relaxed_in": "r²SCAN", "starting_structure": "a calculated one from the Alexandria database"}, "ground_state": {"method": "r²SCAN", "program": "our DFT code", "energy_above_hull_meV_per_atom": 60, "magnetic_order": "none"}, "run_times": {"this_property": ["Our DFT code, r²SCAN single point with Bader charges (8 atoms, 336 k-points): 11 s on 16 vCPUs (AMD EPYC)."]}}